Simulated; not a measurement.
{"formula": "CuIn0.65Al0.35Te2", "space_group": "I-42d", "property": "random alloy", "of": {"alloy": "CuIn1-xAlxTe2", "x": 0.35}, "method": {"name": "r²SCAN+rVV10 on a special quasirandom cell of 80 atoms, at 0 K and without the entropy of mixing; the gap is HSE06's without spin–orbit coupling, self-consistent on one k-point, plus what a dense mesh adds in the end members, and with degenerate band edges averaged", "program": "The DFT code, and icet 4.0 for the arrangement", "known_error": "In our tests on 14 alloys of tetrahedral semiconductors, the gap (with spin–orbit coupling, where that was calculated) was on average 0.2 eV narrower than the measured one (mostly at low temperature); outside the nitrides the bowing was on average 0.1 eV off, and usually too small; and six alloys' interaction parameters lay on average 0.03 eV from those fitted to phase diagrams, usually above."}, "notes": ["The distances are means over each shared site's 4 nearest atoms.", "The formation energy is relative to fcc Cu, fcc In, fcc Al and trigonal Te.", "Coordinates of k are in the reciprocal axes of the conventional cell."], "values": {"band_gap_eV": 1.39, "band_gap_with_spin_orbit_eV": 1.22, "gap_type": "direct", "valence_top_at": "Γ", "conduction_bottom_at": "Γ", "gaps_to_the_conduction_edge_at_other_points_eV": {"zone-boundary point k = (0.5, 0.5, 0)": 1.69}, "bowing_at_this_x_eV": 0.28, "end_members_gaps_in_this_structure_eV": {"CuInTe2": 1.02, "CuAlTe2": 2.27}, "mixing_energy_meV_per_atom": 3.4, "interaction_parameter_eV_per_shared_site": 0.06, "formation_energy_eV_per_atom": -0.352, "density_g_per_cm3": 5.8, "volume_Å3_per_atom": 28.81, "volume_above_vegards_law_percent": 0.0, "mean_nearest_neighbour_distances_Å": {"In–Te": 2.8, "Al–Te": 2.65}}, "structure": {"cell": {"a": 6.132, "c": 12.26}, "sites": [["Cu", "4a", 0, 0, 0], [{"In": 0.65, "Al": 0.35}, "4b", 0, 0, 0.5], ["Te", "8d", 0.2245, 0.25, 0.125]], "relaxed_in": "r²SCAN+rVV10", "starting_structure": "one between the relaxed CuInTe2 and CuAlTe2, both begun in the structure of CuInTe2, which is a measured one from the Crystallography Open Database"}, "ground_state": {"method": "r²SCAN+rVV10", "program": "dft", "energy_above_hull_meV_per_atom": 3}, "notes_on_the_results": {"notes": ["The gap with spin–orbit coupling is HSE06's, less the 0.17 eV that the coupling takes from r²SCAN+rVV10's gap in this cell.", "The structure is the supercell's average, in CuInTe2's symmetry, and the atoms lie up to 0.17 Å from its sites. A learned potential took the relaxation's first steps, and DFT finished it."]}, "run_times": {"this_property": ["r²SCAN+rVV10 single point, 4 runs (8 atoms): from 10 s (75 k-points) to 15 s (6×6×6 k-mesh) on 4 vCPUs (AMD EPYC), summing to 52 s.", "r²SCAN+rVV10 relaxation (8 atoms, 75 k-points, 5 steps): 15 s on 4 vCPUs (AMD EPYC).", "r²SCAN+rVV10 single point with band energies, 2 runs (8 atoms, 5×5×5 k-mesh): 13 s (bands at 3 k-points) and 25 s (bands at 61 k-points) on 4 vCPUs (AMD EPYC).", "r²SCAN+rVV10+SOC single point with band energies, 2 runs (8 atoms, 75 k-points): 14 s (bands at 9 k-points) and 21 s (with a search for the band edges over many further k-points) on 16 vCPUs.", "The learned potential PET-MAD, first guess at the structure, which DFT may not use (8 atoms): 12 s on 4 vCPUs (AMD EPYC).", "r²SCAN+rVV10 single point, 5 runs (8 atoms): from 13 s (200 k-points) to 21 s (80 k-points) on 4 vCPUs (Intel Xeon), summing to 87 s.", "r²SCAN+rVV10 relaxation, 2 runs (8 atoms): 12 s (32 k-points, 4 steps) and 14 s (75 k-points, 5 steps) on 4 vCPUs (Intel Xeon).", "r²SCAN+rVV10 relaxation (80 atoms, 2×2×2 k-mesh, 5 steps): 91 s on 16 vCPUs (Intel Xeon).", "r²SCAN+rVV10 single point with band energies, 4 runs (8 atoms): from 8 s (10 k-points, bands at 3 k-points) to 18 s (75 k-points, bands at 49 k-points) on 4 vCPUs (Intel Xeon), summing to 51 s.", "r²SCAN+rVV10 single point with band energies (80 atoms, 1 k-point, bands at 2 k-points): 15 s on 16 vCPUs (AMD EPYC).", "The learned potential PET-MAD, relaxations of the shaken end members, with the choice of their supercell (80 atoms): 48 s on 4 vCPUs (AMD EPYC).", "HSE06 single point with band energies, 4 runs (8 atoms, bands at 3 k-points): from 10 s to 22 s (both of those: 10 k-points) on 16 vCPUs, summing to 69 s.", "icet and the learned potential PET-MAD, search for a special quasirandom structure, and its relaxation to start DFT from (80 atoms): 37 s on 4 vCPUs (AMD EPYC).", "r²SCAN+rVV10+SOC single point with band energies, 2 runs (8 atoms, 10 k-points, bands at 3 k-points): 22 to 25 s each on 4 vCPUs (Intel Xeon).", "r²SCAN+rVV10+SOC single point with band energies (80 atoms, 1 k-point, bands at 1 k-point): 47 s on 16 vCPUs (AMD EPYC).", "HSE06 single point with unfolded bands (80 atoms, 1 k-point, bands at 2 k-points): 23 min on 32 vCPUs (Intel Xeon).", "Together these used 14 vCPU-hours.", "Of these, the runs added for a random alloy's supercell (methods run: r²SCAN+rVV10, a learned potential, HSE06, r²SCAN+rVV10+SOC) used 14 vCPU-hours.", "A calculation may also rest on runs that weren't added for it.", "Its runs, timed or not, include those on its pure end members."]}}